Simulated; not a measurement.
{"material": "amorphous P₀.₇Lu₀.₃O₂.₂ on GaN", "family": "amorphous insulators on GaN and silicon carbide", "design": {"channel": "GaN", "host": "P", "guest": "Lu", "share": 0.3, "nitrogen": 0}, "what": "one cell of amorphous P₀.₇Lu₀.₃O₂.₂", "formula": "Lu10O75P24", "method": "Quenched from the melt with the learned potential PET-MAD, which also gave the vibrations, and relaxed with its cell in r²SCAN (our DFT code). The gap with vibrations is from one snapshot, so its difference from the gap at rest is noisy. A gap is at Γ. It passes over one filled level for every 20 anions, and up to as many empty ones that are spread over fewer than ten atoms. The optical permittivity is from r²SCAN in VASP.", "check_against_measurements": {"summary": "Barriers for holes were compared with 18 photoemission values from three groups, mostly of simple oxides on GaN. A change of insulator within one group's values was 0.63 eV off, against 1.03 eV for predicting no change, but among the metal oxides alone it was hardly better than predicting no change. Barriers for electrons failed the same check (1.6 eV off, no better than no change), and oxynitrides, the interface's own dipole and the other properties are unchecked.", "properties": {"barrier for holes": {"bar": "missed, with an error in a change of 0.63 eV, where 0.5 was allowed and predicting no change gives 1.03", "least_change_taken_as_resolved": "0.65 eV"}}, "failed": {"barrier for electrons": "an error in a change of 1.63 eV, against a bar of 0.50 and 1.60 for predicting no change"}}, "known_limit": "Against 12 measured cases on GaN and SiC, ten of this method's conduction edges were within about 0.8 eV, as often high as low. MgO's was about 3 eV too low, and that of an oxide of Al and Ti 1.5 eV too high. So a change in the barrier for electrons between insulators was no better than predicting none.", "caveats": ["By our own rule, a cell is partly crystallised if its cations' strongest Bragg peak is over half a perfect crystal's. Glassy ones have 0.15 to 0.4 of it, and some lie between.", "The hybrid's gaps of these glasses can miss those of real films by about 2 eV either way. Silica's is 9.9 eV against a measured 8.9 (Afanas'ev and Stesmans, 2000), and MgO's barriers on GaN are 2.3 eV for holes and 0.1 for electrons, against a measured 1.2 and 2.8 (Supardan and colleagues, 2019)."], "quench_ps": 14.4, "partly_crystallised": false, "density_g_cm3": 3.527, "optical_permittivity_zz": 2.279, "gap_ev": {"r2scan": 5.784, "hse06": 6.892, "dielectric_dependent_pbe0": 9.596, "dielectric_dependent_pbe0_with_vibrations": 9.025}, "cations": {"Lu": {"anions_around": 6.5, "median_bond_angstrom": 2.218}, "P": {"anions_around": 4.0, "median_bond_angstrom": 1.545}}, "largest_force_left_ev_angstrom": 0.071, "structure_from_learned_potential": {"lattice_angstrom": [[12.058, 0.0, 0.0], [0.0, 12.058, 0.0], [0.0, 0.0, 12.058]], "sites_fractional": [["Lu", 0.2061, 0.0139, 0.341], ["O", 0.2889, 0.5871, 0.6973], ["O", 0.6888, 0.0685, 0.1921], ["Lu", 0.528, 0.3721, 0.2268], ["O", 0.5378, 0.2084, 0.1411], ["O", 0.8218, 0.5716, 0.1878], ["O", 0.7004, 0.8313, 0.1584], ["O", 0.1798, 0.3444, 0.8134], ["O", 0.6321, 0.0819, 0.9465], ["O", 0.7602, 0.0168, 0.7387], ["O", 0.837, 0.548, 0.3904], ["O", 0.5638, 0.8077, 0.4933], ["O", 0.1084, 0.1346, 0.4132], ["O", 0.7665, 0.8229, 0.5428], ["O", 0.048, 0.759, 0.851], ["Lu", 0.9763, 0.6585, 0.1982], ["O", 0.6324, 0.3641, 0.6977], ["O", 0.3731, 0.3953, 0.674], ["Lu", 0.6729, 0.529, 0.7622], ["P", 0.755, 0.5589, 0.2946], ["O", 0.1512, 0.1189, 0.8389], ["Lu", 0.1176, 0.651, 0.7173], ["P", 0.6383, 0.1772, 0.8709], ["O", 0.3464, 0.3318, 0.1256], ["O", 0.7944, 0.8044, 0.7482], ["O", 0.4218, 0.2683, 0.3416], ["O", 0.0829, 0.9627, 0.2084], ["O", 0.7023, 0.668, 0.8769], ["P", 0.8028, 0.1277, 0.7188], ["P", 0.8088, 0.7353, 0.6352], ["O", 0.0071, 0.2041, 0.9638], ["O", 0.9111, 0.9984, 0.0821], ["O", 0.5191, 0.0863, 0.3081], ["P", 0.2364, 0.816, 0.5583], ["P", 0.1532, 0.6409, 0.4007], ["O", 0.8721, 0.7899, 0.2687], ["P", 0.6085, 0.1564, 0.2317], ["O", 0.8666, 0.5414, 0.7868], ["O", 0.9804, 0.358, 0.3058], ["O", 0.6611, 0.4794, 0.295], ["P", 0.3768, 0.5045, 0.7358], ["Lu", 0.3649, 0.2998, 0.5216], ["O", 0.532, 0.2342, 0.5648], ["O", 0.1414, 0.3179, 0.18], ["Lu", 0.7331, 0.974, 0.0558], ["P", 0.4445, 0.7888, 0.4439], ["P", 0.1149, 0.1429, 0.9543], ["P", 0.2329, 0.3179, 0.0881], ["O", 0.432, 0.5251, 0.2632], ["P", 0.67, 0.8883, 0.484], ["O", 0.7484, 0.2916, 0.0522], ["O", 0.2685, 0.6103, 0.348], ["P", 0.0349, 0.3998, 0.202], ["P", 0.6613, 0.3661, 0.9992], ["P", 0.9854, 0.7526, 0.9565], ["O", 0.6817, 0.873, 0.9141], ["P", 0.3866, 0.5564, 0.3726], ["O", 0.2113, 0.2048, 0.0218], ["O", 0.3682, 0.7984, 0.5518], ["O", 0.3203, 0.1045, 0.2395], ["O", 0.3856, 0.4724, 0.4622], ["O", 0.7642, 0.2035, 0.8342], ["O", 0.5747, 0.1691, 0.7576], ["O", 0.2081, 0.3206, 0.426], ["O", 0.4919, 0.5506, 0.7535], ["O", 0.2011, 0.8152, 0.676], ["O", 0.8485, 0.423, 0.615], ["O", 0.9561, 0.3577, 0.7839], ["O", 0.6525, 0.2501, 0.3016], ["O", 0.2058, 0.203, 0.5912], ["O", 0.6959, 0.6826, 0.31], ["P", 0.6145, 0.2499, 0.6539], ["O", 0.1946, 0.414, 0.0074], ["O", 0.4042, 0.857, 0.3523], ["O", 0.6481, 0.9998, 0.5211], ["O", 0.1362, 0.5451, 0.8632], ["O", 0.0805, 0.5164, 0.2127], ["O", 0.7037, 0.881, 0.3577], ["O", 0.0904, 0.5427, 0.4391], ["O", 0.9234, 0.1482, 0.7039], ["O", 0.3341, 0.4733, 0.8641], ["O", 0.9288, 0.7148, 0.618], ["O", 0.1083, 0.0266, 0.0151], ["O", 0.2002, 0.9042, 0.4807], ["O", 0.5828, 0.4317, 0.0672], ["O", 0.5874, 0.285, 0.9206], ["O", 0.1859, 0.6992, 0.5161], ["Lu", 0.079, 0.2347, 0.7172], ["P", 0.9232, 0.4598, 0.7105], ["O", 0.0304, 0.5035, 0.6542], ["O", 0.7278, 0.4351, 0.9145], ["O", 0.7334, 0.1972, 0.628], ["O", 0.4536, 0.661, 0.4219], ["P", 0.1373, 0.2351, 0.4841], ["O", 0.3505, 0.1037, 0.4382], ["P", 0.0284, 0.9612, 0.0972], ["P", 0.2081, 0.4453, 0.8793], ["P", 0.4022, 0.1425, 0.3287], ["Lu", 0.9533, 0.4372, 0.4686], ["O", 0.0987, 0.7203, 0.3231], ["O", 0.0306, 0.2849, 0.5366], ["O", 0.9663, 0.392, 0.0972], ["O", 0.7236, 0.6446, 0.6345], ["Lu", 0.8897, 0.3429, 0.9539], ["O", 0.8633, 0.799, 0.9431], ["O", 0.0366, 0.8356, 0.0516], ["P", 0.7498, 0.781, 0.869], ["P", 0.7475, 0.7946, 0.2674], ["O", 0.9826, 0.6466, 0.0204]]}, "structure_after_r2scan": {"lattice_angstrom": [[11.591, 0.022, -0.529], [0.022, 12.343, -0.087], [-0.529, -0.087, 12.177]], "sites_fractional": [["Lu", 0.2216, 0.9929, 0.3515], ["O", 0.2729, 0.5771, 0.6895], ["O", 0.6977, 0.0674, 0.2039], ["Lu", 0.5322, 0.3673, 0.2375], ["O", 0.5378, 0.2041, 0.1497], ["O", 0.7949, 0.577, 0.1716], ["O", 0.6648, 0.8329, 0.1557], ["O", 0.1912, 0.3229, 0.818], ["O", 0.6334, 0.0877, 0.9497], ["O", 0.745, 0.018, 0.7622], ["O", 0.8606, 0.5699, 0.3675], ["O", 0.5546, 0.833, 0.5126], ["O", 0.1087, 0.1116, 0.4101], ["O", 0.768, 0.7971, 0.5255], ["O", 0.0834, 0.7313, 0.8701], ["Lu", 0.956, 0.6643, 0.2059], ["O", 0.6432, 0.3639, 0.7082], ["O", 0.3659, 0.3919, 0.672], ["Lu", 0.6692, 0.5335, 0.7664], ["P", 0.7517, 0.5654, 0.2852], ["O", 0.1465, 0.1071, 0.8634], ["Lu", 0.1024, 0.6416, 0.7164], ["P", 0.6419, 0.1829, 0.8794], ["O", 0.3573, 0.3486, 0.142], ["O", 0.753, 0.8127, 0.7259], ["O", 0.4228, 0.2637, 0.3477], ["O", 0.099, 0.9378, 0.2035], ["O", 0.7464, 0.6716, 0.8679], ["P", 0.8017, 0.1176, 0.7359], ["P", 0.7965, 0.7294, 0.6359], ["O", 0.013, 0.2334, 0.9552], ["O", 0.9094, 0.9777, 0.0842], ["O", 0.5307, 0.089, 0.318], ["P", 0.2271, 0.8075, 0.573], ["P", 0.149, 0.6356, 0.4076], ["O", 0.8507, 0.7963, 0.2713], ["P", 0.6171, 0.1549, 0.2416], ["O", 0.8569, 0.4922, 0.77], ["O", 0.9683, 0.3753, 0.2675], ["O", 0.6718, 0.4767, 0.3078], ["P", 0.3676, 0.5001, 0.7316], ["Lu", 0.3584, 0.3044, 0.5165], ["O", 0.5304, 0.2404, 0.5679], ["O", 0.1426, 0.3392, 0.1681], ["Lu", 0.7223, 0.9716, 0.0639], ["P", 0.4353, 0.789, 0.4616], ["P", 0.1152, 0.1595, 0.9675], ["P", 0.241, 0.3327, 0.0901], ["O", 0.4368, 0.5266, 0.2811], ["P", 0.6753, 0.8848, 0.4827], ["O", 0.7759, 0.3064, 0.0466], ["O", 0.271, 0.6224, 0.3612], ["P", 0.0326, 0.4224, 0.1774], ["P", 0.6712, 0.3729, 0.0086], ["P", 0.0102, 0.7818, 0.9495], ["O", 0.6932, 0.8646, 0.9178], ["P", 0.3925, 0.5619, 0.3854], ["O", 0.2261, 0.2207, 0.0269], ["O", 0.3645, 0.7854, 0.5666], ["O", 0.3188, 0.0962, 0.2466], ["O", 0.3884, 0.4797, 0.473], ["O", 0.7723, 0.2039, 0.8471], ["O", 0.5706, 0.1791, 0.7629], ["O", 0.1901, 0.3036, 0.4186], ["O", 0.4857, 0.5514, 0.7508], ["O", 0.1976, 0.8041, 0.6883], ["O", 0.836, 0.4058, 0.5736], ["O", 0.9604, 0.3325, 0.7429], ["O", 0.6687, 0.248, 0.3111], ["O", 0.2073, 0.1965, 0.5876], ["O", 0.6779, 0.6794, 0.2999], ["P", 0.6164, 0.2528, 0.6639], ["O", 0.2097, 0.4216, 0.0015], ["O", 0.3758, 0.8521, 0.3714], ["O", 0.6926, 0.994, 0.5236], ["O", 0.1178, 0.5159, 0.844], ["O", 0.0815, 0.5339, 0.2059], ["O", 0.6706, 0.8707, 0.3545], ["O", 0.1009, 0.5295, 0.4345], ["O", 0.9272, 0.1205, 0.7212], ["O", 0.3341, 0.4725, 0.8572], ["O", 0.924, 0.7128, 0.6531], ["O", 0.0974, 0.0764, 0.0619], ["O", 0.1916, 0.8988, 0.4996], ["O", 0.5926, 0.4227, 0.0844], ["O", 0.5921, 0.2878, 0.9287], ["O", 0.1722, 0.6945, 0.5254], ["Lu", 0.0873, 0.2094, 0.7158], ["P", 0.9146, 0.4329, 0.6763], ["O", 0.0149, 0.4966, 0.6323], ["O", 0.714, 0.452, 0.9241], ["O", 0.7336, 0.191, 0.6437], ["O", 0.4656, 0.6677, 0.4353], ["P", 0.1276, 0.2159, 0.477], ["O", 0.3647, 0.0996, 0.4441], ["P", 0.0391, 0.9681, 0.0947], ["P", 0.2083, 0.432, 0.8716], ["P", 0.4077, 0.1396, 0.3362], ["Lu", 0.955, 0.4235, 0.4423], ["O", 0.0839, 0.7158, 0.3357], ["O", 0.0151, 0.2623, 0.5188], ["O", 0.9729, 0.4277, 0.0621], ["O", 0.7169, 0.634, 0.6296], ["Lu", 0.8898, 0.3651, 0.9166], ["O", 0.896, 0.8268, 0.886], ["O", 0.0741, 0.8891, 0.9977], ["P", 0.7642, 0.7902, 0.8551], ["P", 0.7211, 0.7937, 0.2633], ["O", 0.9785, 0.7184, 0.0459]]}, "run_times": ["r²SCAN and HSE06 on the channel's crystal in our DFT code (4 atoms): 11 s on 16 vCPUs (Intel Xeon).", "melt, quench and vibrations of the glass with PET-MAD, 6 runs (109 atoms): 2,898 to 3,067 s each on 4 vCPUs (AMD EPYC).", "r²SCAN relaxation of the glass in our DFT code, 6 runs (109 atoms): 310 to 985 s each on 16 vCPUs (Intel Xeon).", "levels of the glass in our DFT code, once with HSE06 and twice with dielectric-dependent PBE0, 6 runs (109 atoms): 480 to 812 s each on 16 vCPUs (Intel Xeon).", "melt and quench of the insulator on the channel with PET-MAD, 10 runs (292 atoms): 722 to 2,071 s each on 16 vCPUs (AMD EPYC, Intel Xeon).", "r²SCAN relaxation of the stack in our DFT code, 10 runs (382 atoms): 522 to 1,397 s each on 16 vCPUs (Intel Xeon)."]}